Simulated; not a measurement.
{"formula": "La4Rh2Au", "space_group": "I-42d", "property": "Bader charges", "method": {"name": "r²SCAN, with Bader's analysis of the density", "program": "our DFT code", "known_error": "In our tests on over 100 crystals, our DFT code's and VASP's mean charges of an element differed by 0.01 e in the median, and by about 0.3 e at most, in perchlorates, where our DFT code's match a calculation with all the electrons."}, "notes": ["A Bader charge is not an oxidation state: in a salt it's usually smaller, and in an alloy it also counts how the atoms share the space.", "Our own script averages the atoms' charges, and gives any maximum of the density on a bond between two like atoms of a non-metal or metalloid to those atoms.", "Electrons between the atoms, as in an electride, count as an atom's unless the density has a maximum there.", "The values leave out spin–orbit coupling."], "values": {"mean_charges_e": {"La": 1.27, "Rh": -1.77, "Au": -1.52}, "mean_basin_volumes_Å3": {"La": 24.0, "Rh": 30.8, "Au": 33.0}}, "structure": {"cell": {"a": 9.289, "c": 8.838}, "sites": [["La", "16e", 0.0593, 0.1881, 0.3302], ["Rh", "8d", 0.3669, 0.25, 0.125], ["Au", "4a", 0, 0, 0]], "relaxed_in": "r²SCAN", "starting_structure": "a calculated one from the Alexandria database"}, "ground_state": {"method": "r²SCAN", "program": "our DFT code", "energy_above_hull_meV_per_atom": 8, "magnetic_order": "none"}, "run_times": {"this_property": ["Our DFT code, r²SCAN single point with Bader charges (14 atoms, 256 k-points): 77 s on 4 vCPUs (AMD EPYC)."]}}